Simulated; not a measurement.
{"material": "amorphous Ti₃₀Zr₂₈Si₂₆Nb₁₆ oxide", "family": "amorphous high-κ oxides", "design": {"base": "Zr", "second": "Ti", "second_percent": 30, "third": "Nb", "third_percent": 16, "fourth": "Si", "fourth_percent": 26, "nitrogen": 0}, "nominal_atomic_percent": {"Nb": 5.19, "O": 67.53, "Si": 8.44, "Ti": 9.74, "Zr": 9.09}, "method": "One cell of this glass, which learned potentials quenched from the melt and DFT then relaxed. One cell's values scatter about the glass's. Springs kept the hot anions from pairing. So fast a quench leaves more disorder than a real glass has, and the composition may really crystallise or unmix. VASP then calculated the cells in r²SCAN+rVV10 at one k-point, without spin. A cell counts as relaxed if no force is over 0.15 eV/Å. A learned potential proposes how the ions follow a strain or a field, and directions in which it slides are pinned. That can leave one cell's modulus a fifth too high. The moduli are Voigt's averages, an upper bound. Neighbours are counted within 1.32 times the cation's usual distance to its three nearest anions, and their means are over the cations. The mean bond length averages each kind of bond's median. The formation energy is from the elements' crystals and molecules, whose runs had their own cutoff and k-meshes, with no correction. The electrons' responses are plain r²SCAN's. The spectrum is of independent electrons on a finer mesh, with the empty bands raised by HSE06's shift. Tauc's line is fitted where α is 30,000 to 200,000 per cm, and no gap is given where it ends well below the cells' lowest transitions. The index is at 633 nm, from ε∞ in a finite field, with that spectrum's dispersion.", "check_against_measurements": {"summary": "Against measurements on dense films and bulk glasses of oxides and oxynitrides, this method's mean error, and its root-mean-square error in a change, were: density 1% low and 5% (45 cases); Young's modulus 18% low and 21% (29 cases); index 1% high and 3% (34 cases); dielectric constant κ 3% low and 37% (76 cases); Tauc gap 13% low and 23% (31 cases, and 1 with no value). Over amorphous materials of all sorts, they were 1% high and 2% for 50 bond lengths, and 1% high and 13% for 53 coordination numbers. No formation energy or thermal conductivity was compared.", "properties": {"density": {"bar": "met", "least_change_taken_as_resolved": "12%"}, "Young's modulus": {"bar": "missed, with an error in a change of 21% (23% among films), against a bar of 11% and 64% for predicting no change", "least_change_taken_as_resolved": "26%"}, "refractive index": {"bar": "missed, with an error in a change of 4.1% among films, against a bar of 3.5% and 19% for predicting no change", "least_change_taken_as_resolved": "7%"}, "dielectric constant κ": {"bar": "missed, with an error in a change of 37% (45% among films), against a bar of 15% and 90% for predicting no change", "least_change_taken_as_resolved": "57%"}, "Tauc gap": {"bar": "missed, with an error in a change of 23%, against a bar of 9% and 39% for predicting no change", "least_change_taken_as_resolved": "26%"}, "mean bond length": {"bar": "missed, with an error in a change of 2.7% among films, against a bar of 2% and 22% for predicting no change", "least_change_taken_as_resolved": "4%"}, "mean coordination number": {"bar": "missed, with an error in a change of 13% (15% among films), against a bar of 10% and 69% for predicting no change", "least_change_taken_as_resolved": "17%"}}}, "atoms_in_the_cell": {"Nb": 4, "O": 66, "Si": 9, "Ti": 10, "Zr": 9}, "density_g_per_cm3": 4.05, "youngs_modulus_gpa": 108.637, "mean_coordination": 5.344, "mean_bond_length_angstrom": 1.949, "formation_energy_ev_per_atom": -3.212, "static_dielectric_constant": 18.36, "refractive_index": 2.079, "tauc_gap_ev": 4.308, "bulk_modulus_gpa": 92.098, "shear_modulus_gpa": 41.675, "electronic_dielectric_constant": 4.142, "hse06_gap_between_levels_at_gamma_ev": 4.221, "failures": [], "structure_from_the_learned_potential": {"cubic_cell_side_angstrom": 10.699, "positions_angstrom": {"Nb": [[10.567, 7.08, 7.872], [4.325, 10.227, 8.094], [7.995, 2.896, 3.475], [5.372, 7.934, 2.745]], "O": [[4.773, 0.819, 1.12], [3.821, 6.189, 10.31], [1.636, 4.598, 0.487], [10.608, 8.687, 1.5], [2.311, 0.1, 1.608], [3.7, 8.857, 2.349], [6.002, 3.256, 2.218], [3.335, 4.066, 2.366], [0.473, 2.332, 0.9], [5.631, 9.752, 3.593], [2.615, 3.512, 8.242], [7.764, 10.635, 6.602], [6.533, 8.095, 6.294], [9.105, 6.403, 9.125], [7.427, 3.094, 10.338], [1.528, 2.028, 3.76], [0.824, 8.255, 4.182], [6.382, 5.676, 6.141], [0.296, 4.901, 2.982], [8.05, 4.701, 4.367], [7.337, 10.635, 0.043], [8.393, 8.577, 7.829], [9.741, 3.71, 9.734], [2.439, 10.393, 7.124], [5.991, 9.653, 8.6], [8.598, 8.454, 10.64], [5.399, 6.598, 8.26], [4.261, 2.007, 3.714], [7.726, 4.522, 8.302], [9.666, 2.566, 4.179], [4.987, 4.098, 9.271], [6.606, 5.939, 10.279], [5.132, 0.414, 6.465], [8.288, 9.477, 2.39], [8.729, 8.731, 5.04], [3.163, 2.632, 10.58], [3.818, 8.402, 7.3], [9.254, 6.857, 3.351], [0.329, 7.924, 9.611], [1.513, 6.766, 6.595], [6.629, 7.057, 3.855], [0.361, 8.871, 7.143], [9.858, 6.308, 0.857], [4.399, 1.442, 8.817], [1.543, 1.013, 9.512], [0.893, 4.022, 5.945], [3.82, 7.691, 4.922], [2.375, 10.303, 4.33], [7.274, 1.486, 8.355], [9.086, 6.472, 6.529], [6.284, 8.404, 1.153], [5.544, 3.12, 6.658], [6.956, 1.909, 4.639], [9.56, 10.68, 8.952], [5.066, 4.413, 4.346], [1.944, 7.042, 1.678], [3.479, 9.882, 9.786], [8.612, 4.516, 1.91], [0.394, 0.874, 5.811], [8.604, 2.872, 6.545], [10.633, 10.518, 3.437], [10.588, 2.274, 7.894], [0.743, 5.371, 8.374], [3.89, 5.318, 6.478], [4.533, 6.371, 2.192], [8.084, 1.676, 2.069]], "Si": [[10.082, 7.837, 0.217], [9.726, 5.637, 2.383], [3.873, 2.943, 9.13], [5.236, 4.499, 5.934], [1.05, 0.623, 4.307], [4.651, 3.445, 3.131], [7.619, 9.284, 0.931], [7.842, 9.064, 6.342], [5.149, 5.697, 9.588]], "Ti": [[1.951, 4.958, 7.036], [6.496, 1.522, 6.42], [10.32, 2.678, 5.977], [8.551, 2.932, 8.43], [3.018, 5.753, 1.192], [7.831, 10.416, 8.737], [4.804, 7.21, 6.327], [3.064, 0.656, 0.053], [9.656, 8.92, 3.455], [7.987, 6.365, 4.817]], "Zr": [[1.72, 8.873, 2.459], [8.349, 4.934, 10.541], [1.328, 3.361, 2.268], [6.595, 1.796, 0.798], [2.122, 8.678, 5.901], [7.448, 6.531, 7.928], [4.152, 0.161, 3.01], [0.993, 3.127, 9.849], [0.604, 0.254, 7.926]]}}, "structure_relaxed_by_dft": {"cubic_cell_side_angstrom": 10.691, "positions_angstrom": {"Nb": [[10.567, 7.079, 7.857], [4.318, 10.196, 8.068], [8.016, 2.911, 3.474], [5.324, 7.916, 2.786]], "O": [[4.76, 0.816, 1.143], [3.792, 6.196, 10.276], [1.629, 4.59, 0.482], [10.567, 8.671, 1.492], [2.295, 0.102, 1.593], [3.68, 8.853, 2.359], [5.986, 3.282, 2.19], [3.327, 4.069, 2.37], [0.46, 2.33, 0.895], [5.611, 9.744, 3.624], [2.627, 3.508, 8.235], [7.757, 10.632, 6.59], [6.578, 8.058, 6.286], [9.113, 6.417, 9.146], [7.439, 3.102, 10.317], [1.554, 2.014, 3.745], [0.835, 8.231, 4.158], [6.396, 5.659, 6.151], [0.319, 4.917, 2.986], [8.064, 4.707, 4.377], [7.3, 10.627, 0.058], [8.405, 8.581, 7.835], [9.739, 3.729, 9.709], [2.444, 10.37, 7.122], [5.996, 9.617, 8.574], [8.547, 8.441, 10.634], [5.38, 6.582, 8.232], [4.273, 2.011, 3.725], [7.737, 4.534, 8.283], [9.685, 2.561, 4.181], [4.987, 4.089, 9.305], [6.604, 5.952, 10.247], [5.121, 0.412, 6.46], [8.262, 9.469, 2.396], [8.754, 8.706, 5.047], [3.156, 2.622, 10.583], [3.844, 8.391, 7.234], [9.229, 6.863, 3.341], [0.316, 7.957, 9.59], [1.524, 6.759, 6.582], [6.611, 7.033, 3.873], [0.368, 8.866, 7.103], [9.852, 6.299, 0.852], [4.401, 1.426, 8.823], [1.552, 1.006, 9.505], [0.891, 4.023, 5.957], [3.868, 7.662, 4.858], [2.365, 10.29, 4.339], [7.241, 1.483, 8.353], [9.113, 6.479, 6.554], [6.24, 8.396, 1.187], [5.529, 3.116, 6.694], [6.954, 1.951, 4.651], [9.536, 0.002, 8.943], [5.086, 4.408, 4.349], [1.92, 7.05, 1.626], [3.488, 9.858, 9.766], [8.622, 4.506, 1.922], [0.393, 0.874, 5.809], [8.594, 2.83, 6.563], [10.628, 10.5, 3.428], [10.606, 2.272, 7.893], [0.773, 5.384, 8.386], [3.895, 5.32, 6.458], [4.517, 6.358, 2.176], [8.061, 1.693, 2.059]], "Si": [[10.042, 7.827, 0.193], [9.73, 5.64, 2.39], [3.879, 2.931, 9.131], [5.244, 4.486, 5.94], [1.043, 0.625, 4.303], [4.65, 3.453, 3.129], [7.573, 9.272, 0.944], [7.864, 9.061, 6.339], [5.132, 5.7, 9.575]], "Ti": [[1.961, 4.957, 7.039], [6.494, 1.525, 6.421], [10.318, 2.676, 5.998], [8.53, 2.932, 8.445], [3.003, 5.76, 1.175], [7.808, 10.404, 8.745], [4.841, 7.191, 6.276], [3.066, 0.646, 0.046], [9.64, 8.907, 3.435], [7.981, 6.379, 4.832]], "Zr": [[1.697, 8.87, 2.428], [8.354, 4.946, 10.539], [1.327, 3.356, 2.269], [6.569, 1.814, 0.789], [2.117, 8.658, 5.878], [7.437, 6.539, 7.958], [4.135, 0.168, 3.03], [0.991, 3.127, 9.84], [0.606, 0.247, 7.924]]}}, "run_times": ["melt and quench on the learned potential PET-MAD-S 1.6 (with VASP's single points, to correct its pressure), 6 runs (98 to 102 atoms): 8,837 to 13,035 s each on 4 vCPUs (AMD EPYC).", "r²SCAN+rVV10 relaxation in VASP, 6 runs (98 to 102 atoms): 673 to 1,395 s each on 16 vCPUs (AMD EPYC).", "r²SCAN response to a field in VASP, 4 runs (98 to 102 atoms): 2,240 to 3,496 s each on 16 vCPUs (AMD EPYC).", "r²SCAN+rVV10 force constants in VASP, 4 runs (98 to 102 atoms): 668 to 1,092 s each on 16 vCPUs (AMD EPYC, Intel Xeon).", "r²SCAN+rVV10 elastic constants in VASP, 6 runs (98 to 102 atoms): 707 to 1,842 s each on 16 vCPUs (AMD EPYC).", "HSE06 levels in VASP, 4 runs (98 to 102 atoms): 132 to 309 s each on 16 vCPUs (AMD EPYC).", "r²SCAN optical spectrum in VASP, 4 runs (98 to 102 atoms): 646 to 1,004 s each on 16 vCPUs (AMD EPYC).", "r²SCAN response to a field in VASP (again, by damped steps, as the Born charges had missed their sum rule) (98 atoms): 5,929 s on 16 vCPUs (AMD EPYC)."]}